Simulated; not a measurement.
{"formula": "K2LuIrO6", "space_group": "Fm-3m", "property": "band gap", "method": {"name": "HSE06, without phonons or spin–orbit coupling", "program": "dft", "known_error": "In our tests HSE06 left no gap in two magnets that are measured to have one of about 1 eV or more."}, "notes": ["The calculation keeps the crystal's symmetry, so it could miss a gap that needs orbitals or charges to order, or atoms to pair.", "Spin–orbit coupling, which is left out, can open a gap in a partly filled 4d or 5d shell.", "An atomic sphere holds only a third to three quarters of a 4d or 5d ion's spin.", "The remaining notes are on the crystal's structure and ground state.", "Without a U, r²SCAN can turn an insulating oxide or halide with moments into a metal.", "The magnetic orders were compared without spin–orbit coupling, which is strong on Ir, and can change which is lowest.", "r²SCAN can give a metal moments that are too large, or that the real one lacks, and can choose the wrong order."], "values": {"band_gap_eV": 0.0, "sizes_of_the_largest_moments_within_atomic_spheres_μB": {"Ir": 0.79}}, "structure": {"cell": {"a": 8.145}, "sites": [["K", "8c", 0.25, 0.25, 0.25], ["Lu", "4a", 0, 0, 0], ["Ir", "4b", 0.5, 0.5, 0.5], ["O", "24e", 0.2675, 0, 0]], "relaxed_in": "r²SCAN", "starting_structure": "a guess, made by putting other elements into another crystal's structure, and relaxing or resizing it with learned potentials"}, "ground_state": {"method": "r²SCAN", "program": "dft", "energy_above_hull_meV_per_atom": 7, "band_gap_eV": 0.0, "band_gap_with_spin_orbit_eV": 0.0, "magnetic_order": "antiferromagnetic"}, "run_times": {"this_property": ["HSE06 single point with band energies, 2 runs (20 atoms, 64 k-points, bands at 4 k-points, spin-polarised): 56 s to 1.9 min each on 16 vCPUs.", "PBEsol+U single point, 4 runs (20 atoms, 16 k-points, spin-polarised): 6 to 16 s each on 4 vCPUs, summing to 42 s.", "PBEsol+U search for the lowest filling of the orbitals (20 atoms, 16 k-points, spin-polarised, light settings): 1.7 min on 4 vCPUs (Intel Xeon).", "Together these used 54 vCPU-minutes."]}}